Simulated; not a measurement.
{"formula": "K6P6O18·3H2O", "space_group": "P2_1/m", "property": "electric field gradients and quadrupole couplings", "method": {"name": "r²SCAN", "program": "dft", "known_error": "In our tests on 74 crystals, 83 quadrupole couplings of various elements lay typically 10% from the measured ones, and within 25% four times in five, though small ones can be far off."}, "notes": ["The gradients are for atoms at rest. Vzz is the tensor's principal value of largest size. A coupling is the size of eQVzz/h, for the isotope's tabulated quadrupole moment Q (Stone, IAEA, INDC(NDS)-0833, 2021). A site's number counts its element's sites in the structure's order.", "Our tests had no ²H. Where water or a CH₃, NH₃ or NH₄ group turns, a measured coupling is an average, and can be far smaller.", "The remaining notes are on the crystal's structure and ground state.", "The gap in r²SCAN is typically 20 to 30% too narrow, by our tests."], "caution": "Some of these results are doubtful; see the notes after them.", "structure": {"cell": {"a": 6.79, "b": 17.416, "c": 9.181, "beta": 107.42}, "sites": [["K", "2e", 0.1396, 0.25, 0.343], ["K", "2e", 0.7696, 0.25, 0.9411], ["K", "4f", 0.1273, 0.0848, 0.6627], ["K", "4f", 0.2674, 0.5469, 0.0958], ["H", "2e", -0.0001, 0.25, 0.6773], ["H", "2e", 0.2384, 0.25, 0.7223], ["H", "4f", 0.046, 0.0742, 0.2559], ["H", "4f", 0.2506, 0.0627, 0.3819], ["P", "4f", 0.3002, 0.1647, 0.0126], ["P", "4f", 0.3343, 0.614, 0.7586], ["P", "4f", 0.3875, 0.6634, 0.4615], ["O", "2e", 0.115, 0.25, 0.6352], ["O", "2e", 0.2024, 0.25, 0.0175], ["O", "2e", 0.5869, 0.25, 0.4729], ["O", "4f", 0.1314, 0.0343, 0.3185], ["O", "4f", 0.1285, 0.1094, 0.9942], ["O", "4f", 0.1689, 0.6526, 0.8083], ["O", "4f", 0.2351, 0.6604, 0.3072], ["O", "4f", 0.2768, 0.6244, 0.5761], ["O", "4f", 0.3768, 0.5318, 0.7998], ["O", "4f", 0.4011, 0.1315, 0.5106], ["O", "4f", 0.4234, 0.1629, 0.9032], ["O", "4f", 0.4531, 0.1624, 0.1863]], "relaxed_in": "r²SCAN", "starting_structure": "a calculated one from the Materials Project"}, "values": {"sites": {"K1": {"Vzz_1e21_V_per_m2": -1.91, "asymmetry": 0.68, "Vzz_axis": "at 39° to its shortest bond (to O)", "isotope": "39K", "quadrupole_coupling_size_MHz": 2.78, "highest_NQR_line_MHz": 1.49}, "K2": {"Vzz_1e21_V_per_m2": -0.92, "asymmetry": 0.84, "Vzz_axis": "at 75° to its shortest bond (to O)", "isotope": "39K", "quadrupole_coupling_size_MHz": 1.34, "highest_NQR_line_MHz": 0.743}, "K3": {"Vzz_1e21_V_per_m2": 1.94, "asymmetry": 0.38, "Vzz_axis": "at 81° to its shortest bond (to O)", "isotope": "39K", "quadrupole_coupling_size_MHz": 2.83, "highest_NQR_line_MHz": 1.45}, "K4": {"Vzz_1e21_V_per_m2": -1.41, "asymmetry": 0.66, "Vzz_axis": "at 23° to its shortest bond (to O)", "isotope": "39K", "quadrupole_coupling_size_MHz": 2.06, "highest_NQR_line_MHz": 1.1}, "H1": {"Vzz_1e21_V_per_m2": 4.0, "asymmetry": 0.14, "isotope": "2H", "quadrupole_coupling_size_MHz": 0.277, "highest_NQR_line_MHz": 0.217}, "H2": {"Vzz_1e21_V_per_m2": 4.01, "asymmetry": 0.13, "isotope": "2H", "quadrupole_coupling_size_MHz": 0.277, "highest_NQR_line_MHz": 0.217}, "H3": {"Vzz_1e21_V_per_m2": 3.76, "asymmetry": 0.13, "isotope": "2H", "quadrupole_coupling_size_MHz": 0.26, "highest_NQR_line_MHz": 0.203}, "H4": {"Vzz_1e21_V_per_m2": 3.52, "asymmetry": 0.12, "isotope": "2H", "quadrupole_coupling_size_MHz": 0.244, "highest_NQR_line_MHz": 0.19}, "P1": {"Vzz_1e21_V_per_m2": -8.49, "asymmetry": 0.5}, "P2": {"Vzz_1e21_V_per_m2": -7.95, "asymmetry": 0.6}, "P3": {"Vzz_1e21_V_per_m2": -8.68, "asymmetry": 0.49}, "O1": {"Vzz_1e21_V_per_m2": -15.4, "asymmetry": 0.79, "isotope": "17O", "quadrupole_coupling_size_MHz": 9.51, "highest_NQR_line_MHz": 2.6}, "O2": {"Vzz_1e21_V_per_m2": 12.8, "asymmetry": 0.38, "isotope": "17O", "quadrupole_coupling_size_MHz": 7.92, "highest_NQR_line_MHz": 2.31}, "O3": {"Vzz_1e21_V_per_m2": 13.8, "asymmetry": 0.33, "isotope": "17O", "quadrupole_coupling_size_MHz": 8.57, "highest_NQR_line_MHz": 2.52}, "O4": {"Vzz_1e21_V_per_m2": -13.7, "asymmetry": 0.83, "isotope": "17O", "quadrupole_coupling_size_MHz": 8.46, "highest_NQR_line_MHz": 2.3}, "O5": {"Vzz_1e21_V_per_m2": 7.68, "asymmetry": 0.18, "isotope": "17O", "quadrupole_coupling_size_MHz": 4.75, "highest_NQR_line_MHz": 1.42}, "O6": {"Vzz_1e21_V_per_m2": 7.8, "asymmetry": 0.22, "isotope": "17O", "quadrupole_coupling_size_MHz": 4.83, "highest_NQR_line_MHz": 1.43}, "O7": {"Vzz_1e21_V_per_m2": 7.75, "asymmetry": 0.12, "isotope": "17O", "quadrupole_coupling_size_MHz": 4.8, "highest_NQR_line_MHz": 1.43}, "O8": {"Vzz_1e21_V_per_m2": 13.5, "asymmetry": 0.47, "isotope": "17O", "quadrupole_coupling_size_MHz": 8.37, "highest_NQR_line_MHz": 2.42}, "O9": {"Vzz_1e21_V_per_m2": 7.58, "asymmetry": 0.24, "isotope": "17O", "quadrupole_coupling_size_MHz": 4.69, "highest_NQR_line_MHz": 1.39}, "O10": {"Vzz_1e21_V_per_m2": 8.05, "asymmetry": 0.13, "isotope": "17O", "quadrupole_coupling_size_MHz": 4.98, "highest_NQR_line_MHz": 1.49}, "O11": {"Vzz_1e21_V_per_m2": 7.57, "asymmetry": 0.29, "isotope": "17O", "quadrupole_coupling_size_MHz": 4.68, "highest_NQR_line_MHz": 1.38}, "O12": {"Vzz_1e21_V_per_m2": 12.7, "asymmetry": 0.62, "isotope": "17O", "quadrupole_coupling_size_MHz": 7.89, "highest_NQR_line_MHz": 2.22}}}, "ground_state": {"method": "r²SCAN", "program": "dft", "energy_above_hull_meV_per_atom": 35, "magnetic_order": "none"}, "notes_on_the_results": {"notes": ["Where the asymmetry is near 1, Vzz's sign and axis say little."]}, "run_times": {"this_property": ["r²SCAN single point with electric field gradients (78 atoms, 40 k-points): 67 s on 16 vCPUs (Intel Xeon)."]}}